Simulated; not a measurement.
{"formula": "Dy2BiO2", "space_group": "I4/mmm", "property": "Bader charges", "method": {"name": "r²SCAN, with Bader's analysis of the density", "program": "our DFT code", "known_error": "In our tests on ten compounds of lanthanides with 4f in the core, our DFT code's charge on the lanthanide was 0.03 to 0.08 e higher than VASP's, and no other element's differed by more."}, "notes": ["A Bader charge is not an oxidation state: in a salt it's usually smaller, and in an alloy it also counts how the atoms share the space.", "Our own script averages the atoms' charges, and gives any maximum of the density on a bond between two like atoms of a non-metal or metalloid to those atoms.", "Electrons between the atoms, as in an electride, count as an atom's unless the density has a maximum there.", "The values leave out spin–orbit coupling.", "The remaining notes are on the crystal's structure and ground state.", "Dy is calculated as trivalent, with its 4f electrons held in the core, so their moment and levels are left out. Its PAW file is pslibrary's, regenerated with an added f projector that was set by agreement with VASP.", "The ground state's values with spin–orbit coupling are our DFT code's without it, plus the changes that VASP finds in r²SCAN, since our DFT code can't add it with our PAW files that hold 4f electrons in the core."], "structure": {"cell": {"a": 3.857, "c": 13.461}, "sites": [["Dy", "4e", 0, 0, 0.3319], ["Bi", "2a", 0, 0, 0], ["O", "4d", 0, 0.5, 0.25]], "relaxed_in": "r²SCAN", "starting_structure": "a calculated one from the Materials Project"}, "values": {"mean_charges_e": {"Dy": 2.02, "Bi": -1.23, "O": -1.41}, "mean_basin_volumes_Å3": {"Dy": 15.5, "Bi": 43.6, "O": 12.8}}, "ground_state": {"method": "r²SCAN", "program": "our DFT code", "energy_above_hull_meV_per_atom": 0, "magnetic_order_without_4f_moments": "none"}, "run_times": {"this_property": ["Our DFT code, r²SCAN single point with Bader charges (5 atoms, 972 k-points): 8 s on 4 vCPUs (AMD EPYC)."]}}